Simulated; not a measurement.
{"step": "Ge–H + H′₂ → Ge–H′ + HH′", "site": "a dangling bond on Ge, backed by two Ge and one Si", "place": "0.5 Å into the Si₀.₂₅Ge₀.₇₅ from interface 2, relaxed Si₀.₂₅Ge₀.₇₅(001) under SiO₂", "stack": "SiO₂ on relaxed Si₀.₂₅Ge₀.₇₅(001)", "series": ["a molecule that takes the H off one passivated site (at H109, a dangling bond on Ge, backed by two Ge and one Si) in a stack of SiO₂ on relaxed Si₀.₂₅Ge₀.₇₅(001), by the molecule", "the step X–H + H′₂ → X–H′ + HH′ (X is the site's own atom), at the dangling bonds in a stack of SiO₂ on relaxed Si₀.₂₅Ge₀.₇₅(001)", "X–H + H′₂ → X–H′ + HH′ (X is the site's own atom), at the dangling bond that H109 leaves in a stack of SiO₂ on relaxed Si₀.₇₅Ge₀.₂₅(001), and in stacks of the same bonding, by the channel's share of Ge"], "model": "The clean cell has 212 atoms and is 11.2 × 11.2 Å in the plane. It repeats 18 Å of Si₀.₂₅Ge₀.₇₅ and 12 Å of amorphous SiO₂, with no vacuum. In the plane the Si₀.₂₅Ge₀.₇₅ has r²SCAN's lattice constant (a = 5.611 Å). The alloy is ordered, but its atoms that bond to the film's anions are all Si, and those that bear H are Ge. Its band edges are those of a 16-atom cell of another order, which in r²SCAN lay within 0.06 eV (about 10% of the gap) of the mean of six random 64-atom ones. The film is one small, fully bonded network of about 2.2 g/cm³, which stands in for the glass. The channel's atoms with one, two and three bonds to O number 5, 2 and 1 at interface 1, and 4, 3 and 2 at interface 2. The cell has the bonds of a model of SiO₂ on relaxed Si₀.₅Ge₀.₅(001). That is one of 48 networks that were annealed by switching bonds under a model of springs, with four H atoms on chosen sorts of site. The learned potential PET-MAD relaxed the lowest, and r²SCAN chose among eight for a low energy, a clean gap, a small field in the channel and a usual density. The cell was aged until 47 anneals and pushes with PET-MAD proposed nothing that r²SCAN put 0.01 eV lower. r²SCAN then relaxed its atoms and its period. A real interface has many local structures, and this is only one. The alloy's order has two planes of pure Ge and two of half Ge in turn, which a trend with depth will follow.", "method": "Plane-wave PAW DFT in our DFT code, with waves that fade out about a cutoff of 510 eV and end at 561, the one k-point (¼, ¼, ¼) and 0.01 eV of Gaussian smearing. A model of springs sketched routes for this step, with its possible partners and the sides from which they meet. A learned potential followed those, and proposed 2 routes. The meta-GGA r²SCAN took a single point at each one's top, and relaxed the ends of each, with all atoms free in a fixed lattice. It ran a climbing-image nudged elastic band of five inner images on 1 of them. The screened hybrid HSE06 then relaxed that route's ends and band again. The values in the double range-separated hybrid HISS are single points on HSE06's structures. The values in r²SCAN+rVV10 and the GGA RPBE are single points on r²SCAN's structures. The periodic images of each stage's fitted dipole are removed by this study's own model of layered dielectrics. Every functional's start, top and end were solved with a search for lower electronic states. This is one step at one site of one model, and another mechanism can be lower. The energies have no vibrations, tunnelling or temperature.", "known_errors": "Against 10 measured activation energies of H₂'s reaction with dangling bonds and of the H's loss, with zero-point terms, HSE06 was 0.35 eV off on average (16% of their size). That missed our marks, but beat predicting no change between like cases. The others' mean misses were: HISS 0.36 eV (17%), r²SCAN 0.39 eV (18%). At the Si and Ge of a channel, its barriers counted from H₂ in the gas were on average 0.33 eV too low (21%), and its energies to free an H atom 0.48 eV too high (18%). Some of the measured barriers count from H₂ dissolved in the oxide, which could move that first error by 0.1 eV (6%) either way. Those are all in Si, SiGe, SiC or SiO₂, and no other material's, passivant's or step's energy was checked. In 162 cases drawn at random, a wider search from another seed found a top over 0.1 eV lower in r²SCAN for 11, by up to 1.05 eV (65% of its barrier). In 124 cases, VASP's r²SCAN barrier on the same structures differed by 0.01 eV on average (0.9%).", "conventions": "The reaction energy is the end's less the start's. Each is this route's own local minimum, with the reactants or the products side by side, and their lowest form can lie well under it. Atoms keep their numbers in the clean stack, but for added ones and the site's own H, which follow those, and z runs across the layers. Each near atom is given in one periodic image, so a bond may cross the cell's edge. An IAO charge is an atom's charge in our DFT code's intrinsic atomic orbitals.", "bonds_in_HSE06": {"broken": ["Ge3–H213", "H214–H215"], "formed": ["Ge3–H214", "H213–H215"]}, "barrier_eV": {"HSE06": 2.96, "HISS": 3.18, "r²SCAN": 2.92, "r²SCAN+rVV10": 2.91, "RPBE": 2.82}, "reverse_barrier_eV": {"HSE06": 2.27, "HISS": 2.52, "r²SCAN": 2.25, "r²SCAN+rVV10": 2.24, "RPBE": 2.01}, "reaction_energy_eV": {"HSE06": 0.68, "HISS": 0.65, "r²SCAN": 0.67, "r²SCAN+rVV10": 0.67, "RPBE": 0.81}, "eV over the neutral passivated site alone and H₂ in the gas": {"start": {"HSE06": 0.07, "HISS": 0.04, "r²SCAN": 0.0, "r²SCAN+rVV10": -0.09, "RPBE": 0.24}, "top": {"HSE06": 3.03, "HISS": 3.22, "r²SCAN": 2.92, "r²SCAN+rVV10": 2.81, "RPBE": 3.07}, "end": {"HSE06": 0.75, "HISS": 0.7, "r²SCAN": 0.67, "r²SCAN+rVV10": 0.57, "RPBE": 1.05}}, "agreement_of_the_functionals": {"spread_of_the_barrier": "0.36 eV, or 12% of HSE06's barrier", "all_give_the_reaction_energy_one_sign": true}, "paths": {"HSE06": {"distance_along_it_angstrom": [0.0, 2.53, 4.53, 6.85, 9.48, 10.48, 11.56], "uncorrected_energy_eV": [0.0, 0.09, 0.17, 2.96, 0.8, 0.74, 0.68], "lengths_angstrom": {"Ge3–H213": [1.53, 1.53, 1.53, 1.79, 3.13, 3.65, 3.35], "Ge3–H214": [4.43, 3.58, 3.04, 1.81, 1.53, 1.53, 1.53], "H213–H215": [4.62, 3.3, 2.35, 0.97, 0.74, 0.74, 0.74], "H214–H215": [0.74, 0.74, 0.74, 1.21, 1.81, 1.93, 2.74]}}, "r²SCAN": {"distance_along_it_angstrom": [0.0, 0.78, 3.36, 5.12, 6.9, 9.1, 11.21], "uncorrected_energy_eV": [0.0, 0.02, 0.12, 0.25, 2.92, 0.9, 0.67], "lengths_angstrom": {"Ge3–H213": [1.53, 1.53, 1.53, 1.52, 1.79, 3.12, 3.35], "Ge3–H214": [4.44, 4.13, 3.18, 3.09, 1.81, 1.52, 1.53], "H213–H215": [4.67, 4.22, 2.61, 2.04, 0.97, 0.73, 0.74], "H214–H215": [0.74, 0.74, 0.74, 0.74, 1.21, 1.79, 2.76]}}}, "hydrogen's_vibrations_in_r²SCAN": {"moving_atoms_with_all_others_held": ["H213", "H214", "H215"], "harmonic_modes_per_cm": {"start": [162, 269, 303, 319, 358, 550, 614, 2105, 4403], "top": ["1683i", 316, 420, 486, 1021, 1124, 1343, 1752, 2011], "end": [258, 364, 452, 557, 618, 624, 810, 2093, 4473]}, "zero_point_energy_to_add_eV": {"barrier": {"H": -0.038, "D": -0.027}, "reverse_barrier": {"H": -0.11, "D": -0.078}, "reaction_energy": {"H": 0.072, "D": 0.051}}}, "rates": {"about": "Estimates as (kT/h) exp(−barrier/kT), with any zero-point term above, and with no entropy or tunnelling. They are for atoms that already lie as at that end, so the supply of a reactant isn't in them. A barrier under 0.15 eV has none, nor has a path with no top between its ends, or an end that is held or that lies over a dip. The isotope ratio is from the harmonic partition functions of the modes above. An error of 0.1 eV is a factor of 18 at 125 °C, and of 6 at 400 °C.", "forward at 125 °C": {"log10_per_second": {"HSE06": -24.1, "HISS": -26.9, "r²SCAN": -23.6, "r²SCAN+rVV10": -23.4, "RPBE": -22.3}, "spread_in_decades": 4.6, "rate_over_that_with_D_for_every_moving_H": 2.8}, "forward at 400 °C": {"log10_per_second": {"HSE06": -8.7, "HISS": -10.4, "r²SCAN": -8.4, "r²SCAN+rVV10": -8.4, "RPBE": -7.7}, "spread_in_decades": 2.7, "rate_over_that_with_D_for_every_moving_H": 2.3}, "reverse at 125 °C": {"log10_per_second": {"HSE06": -14.4, "HISS": -17.6, "r²SCAN": -14.2, "r²SCAN+rVV10": -14.0, "RPBE": -11.1}, "spread_in_decades": 6.5, "rate_over_that_with_D_for_every_moving_H": 3.7}, "reverse at 400 °C": {"log10_per_second": {"HSE06": -3.0, "HISS": -4.9, "r²SCAN": -2.9, "r²SCAN+rVV10": -2.8, "RPBE": -1.1}, "spread_in_decades": 3.8, "rate_over_that_with_D_for_every_moving_H": 2.6}}, "electrons_in_HSE06": {"gap of Si₀.₂₅Ge₀.₇₅, eV": 0.83, "start": {"iao_charges": {"H213": -0.04, "H214": 0.0, "H215": 0.0, "Ge3": -0.01}}, "top": {"iao_charges": {"H213": -0.05, "H214": -0.2, "H215": 0.16, "Ge3": 0.2}}, "end": {"iao_charges": {"H213": 0.02, "H214": -0.05, "H215": -0.01, "Ge3": -0.01}}}, "ends_in_HSE06": {"start": [{"atom": "H213", "bonds_angstrom": {"Ge3": 1.528}}, {"atom": "H214", "bonds_angstrom": {"H215": 0.744}}, {"atom": "H215", "bonds_angstrom": {"H214": 0.744}}, {"atom": "Ge3", "bonds_angstrom": {"H213": 1.528, "Si108": 2.34, "Ge12": 2.455, "Ge11": 2.476}, "bond_angles_degrees": [98.3, 107.3, 107.7, 107.7, 115.5, 119.0]}], "end": [{"atom": "H213", "bonds_angstrom": {"H215": 0.738}}, {"atom": "H214", "bonds_angstrom": {"Ge3": 1.53}}, {"atom": "H215", "bonds_angstrom": {"H213": 0.738}}, {"atom": "Ge3", "bonds_angstrom": {"H214": 1.53, "Si108": 2.343, "Ge12": 2.457, "Ge11": 2.477}, "bond_angles_degrees": [98.3, 107.1, 107.4, 107.4, 116.4, 119.0]}]}, "near_atoms_in_HSE06_angstrom": {"start": {"H215": [-1.82, -0.54, -3.96], "H213": [-0.32, 0.21, 0.34], "H214": [-1.94, -1.1, -3.49], "Ge3": [-1.32, -0.8, 0.88], "O111": [2.39, 1.08, 0.86], "O110": [0.59, 2.9, 0.84], "O200": [-2.41, 1.42, -1.43], "O177": [-0.15, 1.62, -2.73], "Si4": [2.04, 2.52, 0.19], "Ge12": [-0.08, -2.4, 2.28], "O191": [1.99, 2.35, -1.45], "Si108": [-2.89, -1.74, -0.57], "Si118": [1.46, 1.77, -2.89], "Ge11": [-2.89, 0.43, 2.36], "Si122": [-1.62, 2.22, -2.59], "Si10": [-0.22, 3.38, 2.21], "O211": [-2.49, -2.75, -1.78], "O172": [-3.93, -0.66, -1.22], "O163": [-3.66, -2.63, 0.53], "O144": [-3.07, 3.32, 0.76], "O145": [-1.7, 3.79, -2.26], "O149": [0.91, -1.43, -4.68], "Si1": [-2.01, 4.5, 1.2], "O173": [-2.43, 2.01, -3.98], "O208": [-1.5, 5.27, -0.14], "Si131": [-3.56, -3.75, -2.48], "Si121": [-1.88, 5.28, -1.7], "Si135": [0.17, -2.51, -5.62], "O166": [-3.31, -3.66, -4.07], "O153": [-1.1, -1.82, -6.32], "O184": [-3.51, -0.82, -6.4]}, "top, those over 0.1 Å from the start": {"H215": [0.0, 0.0, 0.0], "H213": [-0.53, 0.65, 0.49], "H214": [0.27, -1.13, -0.33], "Ge3": [-1.18, -0.99, 0.74], "Si108": [-2.9, -1.73, -0.68], "O211": [-2.51, -2.72, -1.89]}, "end, those over 0.1 Å from the start": {"H215": [-0.53, 2.79, -0.5], "H213": [-1.06, 2.3, -0.34], "H214": [-0.29, 0.2, 0.34], "O111": [2.57, 1.01, 0.75], "O110": [0.88, 2.85, 1.12], "O200": [-2.46, 1.35, -1.54], "O177": [-0.19, 1.66, -2.83], "Si4": [2.17, 2.49, 0.21], "Si122": [-1.69, 2.2, -2.69], "Si10": [-0.16, 3.38, 2.29], "O145": [-1.86, 3.78, -2.41], "O173": [-2.51, 1.91, -4.06], "O208": [-1.49, 5.16, -0.21]}}, "run_times": ["r²SCAN relaxation in our DFT code (212 atoms): 55 s on 16 vCPUs (AMD EPYC).", "r²SCAN single point with a search for lower states in our DFT code, 4 runs (212 to 214 atoms): 140 to 691 s each on 16 vCPUs (AMD EPYC, Intel Xeon).", "sketches of the reaction's routes from a model of springs: 3 s on 2 vCPUs (AMD EPYC).", "searches for saddles and their ends with a learned potential, and not DFT (214 atoms): 136 s on one shared H100.", "r²SCAN single point in our DFT code, 2 runs (214 atoms): 57 to 60 s each on 16 vCPUs (AMD EPYC).", "r²SCAN relaxation of a reaction's end in our DFT code, 4 runs (214 atoms): 149 to 163 s each on 16 vCPUs (AMD EPYC, AMD EPYC 9755, Intel Xeon).", "r²SCAN elastic band in our DFT code (214 atoms): 1,257 s on 16 vCPUs (AMD EPYC).", "HSE06 relaxation in our DFT code (212 atoms): 328 s on 16 vCPUs (AMD EPYC).", "HSE06 single point with a search for lower states in our DFT code (212 atoms): 38 s on one H200.", "HSE06 relaxation of a reaction's end in our DFT code, 2 runs (214 atoms): 306 to 321 s each on 16 vCPUs (AMD EPYC, Intel Xeon).", "HSE06 elastic band in our DFT code (214 atoms): 3,417 s on 32 vCPUs (AMD EPYC).", "HSE06 single point with a search for lower states in our DFT code, 3 runs (214 atoms): 610 to 1,294 s each on 32 vCPUs (AMD EPYC, Intel Xeon).", "HISS single point with a search for lower states in our DFT code, 3 runs (214 atoms): 607 to 2,061 s each on 32 vCPUs (AMD EPYC, Intel Xeon).", "HISS single point with a search for lower states in our DFT code (212 atoms): 64 s on one H100.", "RPBE single point with a search for lower states in our DFT code, 4 runs (212 to 214 atoms): 89 to 155 s each on 16 vCPUs (AMD EPYC, AMD EPYC 9755).", "r²SCAN+rVV10 single point with a search for lower states in our DFT code, 4 runs (212 to 214 atoms): 110 to 297 s each on 16 vCPUs (AMD EPYC, AMD EPYC 9755, Intel Xeon).", "r²SCAN displacements of hydrogen in our DFT code, 3 runs (214 atoms): 674 to 921 s each on 16 vCPUs (AMD EPYC, Intel Xeon)."]}